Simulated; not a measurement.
{"property": "core-level binding energies and their shifts (XPS)", "surface": "hydroxylated α-Al₂O₃(0001), with 15.3 bridging OH per nm²", "species": "What this step leaves on the surface.", "step": "First ligand exchange, on hydroxylated α-Al₂O₃(0001), with 15.3 bridging OH per nm²: GaEt₃ binds at O–H and loses Et as C₂H₆", "equation": "O–H* + GaEt₃ → O–GaEt₂* + C₂H₆", "notation": "A star marks what is bound to the surface. Et is ethyl.", "molecules": ["GaEt₃, triethylgallium (TEGa)", "C₂H₆, ethane"], "structure_from": "r²SCAN+rVV10 in our DFT code relaxed it, after a search with a learned potential. In that functional the step's energy is -1.72 eV, where a negative one is downhill. That doesn't show that the step occurs, and the product may have lower forms.", "series": ["Core levels after a step on several surfaces: GaEt₃ binds at X–H and loses Et as C₂H₆, changing the surface", "Core levels after a step on hydroxylated α-Al₂O₃(0001), with 15.3 bridging OH per nm²: MEt₃ binds at O–H and loses Et as C₂H₆, changing the central atom M", "Core levels after a step on hydroxylated α-Al₂O₃(0001), with 15.3 bridging OH per nm²: GaL₃ binds at O–H and loses L as HL, changing the ligand L", "Core levels after a step on hydroxylated α-Al₂O₃(0001), with 15.3 bridging OH per nm²: GaEt₃ loses one Et after another, the first as it arrives from the gas, changing the number of ligands already lost"], "slab": "The slab was cut from the bulk crystal, with 4 Al–O₃–Al layers, of which the lowest is held. Each outer Al was replaced by three H. Its back is bare and relaxed. Here its cell has 49 Al, 84 O, 30 H, Ga and 4 C in all, on 1.37 nm², which makes 0.73 of the added species per nm².", "definition": "A binding energy is the energy that takes one electron out of that atom's core shell, with the other electrons relaxed and the nuclei held, as in the main line of an X-ray photoelectron spectrum (XPS). It counts from the clean face's vacuum level, with the substrate's own lines held where they are on the clean face, as spectra are aligned in practice. A measured spectrum counts from the sample's Fermi level, and so lies several eV lower, so it's the distances between the lines here, the substrate's included, that compare with one. A shift is this line less the other, so that a positive one is a higher binding energy. Its initial-state part is the change in the depth of the shell's Kohn–Sham level without a hole, and its final-state part is the rest, which is negative where the hole is better screened. Satellites, multiplets and vibrations are left out.", "method": "Plane-wave PAW DFT in VASP 6.6.1, in r²SCAN, HSE06 and PBEsol, all on that one structure, with a cutoff of 450 eV, real-space projectors, Gaussian smearing of 0.05 eV, the Γ point, and the Coulomb kernel cut off across the vacuum. The PAW files are Al_GW, O, H, Ga_d and C. Each energy is the difference of two self-consistent total energies, with and without the hole (ΔSCF). The hole is spherical and has no spin, and the rest of the core is frozen. The runs have no spin. The electron leaves the slab. Our own classical correction turns the thin slab, with a hole in every cell, into a thick solid with one hole. It treats the hole as a charge in a layered dielectric (after Komsa and Pasquarello, Phys. Rev. Lett. 110, 095505, 2013), whose permittivity is the slab's own answer to a field in r²SCAN. With a hole the bands' fillings are held, with few or no empty bands, so VASP's warnings of too few bands and of their order are expected. The energy is minimised until a step gains under 3 meV, or for at most 16 steps (twice, if those still gain over 30), in PBEsol from the ground state's orbitals, and then in each other functional from the last one's. That aims at the state which grows out of the ground state, though where the hole pulls an empty level down, electrons can drift into it. Charges are Bader's, from critic2, and count the hole's own. They're only a rough guide to a shift, since a hole makes its atom's basin swell, and the border between two atoms of one element moves easily. So a species' gain of Bader electrons overstates what the hole draws from the slab, most of all where its atom is bonded to the surface. A bond here is a distance within about 0.4 Å of the sum of two covalent radii.", "scale": "The calculation gives only differences, so each functional is made to match one measured line of each element, which no shift depends on: Ga 2p3/2 at 1116.4 eV from the Fermi level in gallium (as given by the X-Ray Data Booklet), with HSE06 made to match r²SCAN on GaMe3 gas instead; C 1s at 290.84 eV in CH4 gas (as given by Wang and Chong, 2025); O 1s at 539.9 eV in H2O gas (as given by Ozaki et al., 2016); Al 2p3/2 at 72.7 eV from the Fermi level in aluminium (as given by Preobrajenski et al., 2021), with HSE06 made to match r²SCAN on AlCl3 gas instead. ", "known_errors": "Our lab check was on OH, water and small molecules on oxides, half of them on TiO₂. r²SCAN missed 14 measured shifts between two lines of one element in one sample by 0.30 eV on average, or 11% of their mean size (HSE06 by 0.31 eV and PBEsol by 0.29 eV), and by 1.1 at most, and had the right sign in 14 of the 14 of 0.2 eV or more. It missed 4 distances between lines of unlike elements by 0.34 eV on average, or 0.16% (HSE06 by 0.26 eV and PBEsol by 0.53 eV), and by 0.5 at most. That met our own marks. It had no case like this one, with such a species on this sort of substrate, so these values' errors may be larger. The scale of Ga and Al is set in a metallic crystal, and carries over to other materials less well. On such scales r²SCAN's binding energies of gases were off from measurements by -0.1 to +0.1 eV for Sn, -1.2 to -0.3 eV for Ti, -1.1 to -0.3 eV for Cr, +0.3 to +0.4 eV for Fe and +0.2 to +0.9 eV for Co (at most 0.3%), and no other element was tested. A distance between such a line and another element's has that error too, and shifts between like compounds should be surer. On the molecules by which we chose the PAW files, r²SCAN's shifts differed on average from those of all-electron PySCF, whose whole core relaxes, by 0.04 eV for Ga (2%; 4 molecules; 0.29 eV in the final-state part alone), 0.05 eV for C (1%; 10 molecules; 0.03 eV in the final-state part alone), 0.03 eV for O (2%; 8 molecules; 0.05 eV in the final-state part alone) and 0.15 eV for Al (6%; 6 molecules; 0.09 eV in the final-state part alone). In tests on a few insulators and semiconductors, a line moved by 0.03 eV on average and 0.16 at most with the holes twice as far apart, at the same coverage (21 holes, in PBEsol); by 0.03 eV on average and 0.10 at most with a thicker slab (9 holes, in PBEsol); by 0.01 eV on average and 0.08 at most with a finer k-mesh (15 holes, in PBEsol); by 0.03 eV on average and 0.13 at most with a cutoff of 600 eV and exact projectors (9 holes, in r²SCAN). Between our thin slabs of one compound, the distance of the substrate's own lines from each other varies by up to about 0.4 eV (0.7 in SrTiO₃). No shift of a surface species from a free molecule was checked against measurements, and such a one also has the error of the face's vacuum level. The lines are for this coverage, and include the field of the species in the other cells. In three PBEsol tests outside metals, a quarter of the coverage moved a line by 0.14 to 0.37 eV, or 14 to 27% of the species' change to the vacuum level. A line also depends on its structure: bonds 0.02 Å shorter moved one molecule's Hf 4f by 0.22 eV.", "substrate": {"about": "Its own lines are of a hole on one atom near the clean slab's middle, which is only 4 Å under its outermost atoms, moved by their initial-state shifts to the mean of that element's atoms there.", "binding_energy_eV": {"Al 2p3/2": {"r²SCAN": 77.52, "HSE06": 77.42, "PBEsol": 77.28}, "O 1s": {"r²SCAN": 534.24, "HSE06": 534.16, "PBEsol": 534.34}}, "standard_deviation_of_those_atoms'_levels_in_r²SCAN_eV": {"Al": 0.13, "O": 0.04}, "electronic_permittivity_in_the_slab's_middle_in_r²SCAN": 3.1, "change_of_the_vacuum_level_from_the_clean_face's_in_r²SCAN_eV": 0.31}, "lines": [{"line": "Ga 2p3/2", "atom": "Ga1", "which_is": "Ga in C4H10Ga, bonded to 2 C, and to 2 O of the surface", "atoms_like_it_with_itself": 1, "bond_lengths_ang": {"C": [1.98, 2.02], "surface O": [1.85, 2.07]}, "height_over_the_clean_face's_outermost_heavy_atom_ang": 1.6, "binding_energy_eV": {"r²SCAN": 1121.14, "HSE06": 1121.17, "PBEsol": 1121.0}, "shifts": [{"from": "free GaEt3's Ga bonded to 3 C", "eV": {"r²SCAN": -1.62, "HSE06": -1.6, "PBEsol": -1.66}, "initial-state_part_in_r²SCAN_eV": -0.97, "final-state_part_in_r²SCAN_eV": -0.65}], "in_r²SCAN": {"bader_charge_without_and_with_the_hole_e": [1.51, 1.8], "species'_gain_of_bader_electrons_with_the_hole": 0.25, "correction_for_the_hole's_images_already_included_eV": 2.45}}, {"line": "C 1s", "atom": "C2", "which_is": "C in C4H10Ga, bonded to 2 H, C and Ga", "atoms_like_it_with_itself": 2, "bond_lengths_ang": {"H": [1.09, 1.1], "C": [1.53], "Ga": [1.98]}, "height_over_the_clean_face's_outermost_heavy_atom_ang": 2.7, "binding_energy_eV": {"r²SCAN": 288.16, "HSE06": 288.19, "PBEsol": 288.27}, "shifts": [{"from": "free GaEt3's C bonded to 2 H, C and Ga", "eV": {"r²SCAN": -1.33, "HSE06": -1.33, "PBEsol": -1.34}, "initial-state_part_in_r²SCAN_eV": -0.51, "final-state_part_in_r²SCAN_eV": -0.82}], "in_r²SCAN": {"bader_charge_without_and_with_the_hole_e": [-0.33, -1.16], "species'_gain_of_bader_electrons_with_the_hole": 0.14, "correction_for_the_hole's_images_already_included_eV": 2.56}}, {"line": "C 1s", "atom": "C3", "which_is": "C in C4H10Ga, bonded to 3 H and C", "atoms_like_it_with_itself": 2, "bond_lengths_ang": {"H": [1.09, 1.09, 1.09], "C": [1.53]}, "height_over_the_clean_face's_outermost_heavy_atom_ang": 3.2, "binding_energy_eV": {"r²SCAN": 289.1, "HSE06": 289.11, "PBEsol": 289.1}, "shifts": [{"from": "free GaEt3's C bonded to 3 H and C", "eV": {"r²SCAN": -1.22, "HSE06": -1.22, "PBEsol": -1.24}, "initial-state_part_in_r²SCAN_eV": -0.4, "final-state_part_in_r²SCAN_eV": -0.82}], "in_r²SCAN": {"bader_charge_without_and_with_the_hole_e": [0.02, -1.06], "species'_gain_of_bader_electrons_with_the_hole": 0.1, "range_of_the_like_atoms'_initial-state_shifts_from_this_one_eV": [0.0, 0.26], "correction_for_the_hole's_images_already_included_eV": 2.62}}, {"line": "O 1s", "atom": "O4", "which_is": "surface O bonded to H and 2 Al, and to Ga of the species", "atoms_like_it_with_itself": 1, "bond_lengths_ang": {"H": [0.98], "Al": [1.87, 2.07], "species Ga": [2.07]}, "hydrogen_bonds": ["donated to O, 2.18 Å from the H", "donated to O, 2.11 Å from the H"], "height_over_the_clean_face's_outermost_heavy_atom_ang": 0.1, "binding_energy_eV": {"r²SCAN": 536.23, "HSE06": 536.17, "PBEsol": 536.2}, "shifts": [{"from": "the substrate's own line", "eV": {"r²SCAN": 1.99, "HSE06": 2.01, "PBEsol": 1.86}, "initial-state_part_in_r²SCAN_eV": 1.62, "final-state_part_in_r²SCAN_eV": 0.37}], "in_r²SCAN": {"bader_charge_without_and_with_the_hole_e": [-1.48, -0.93], "correction_for_the_hole's_images_already_included_eV": 2.26}}, {"line": "O 1s", "atom": "O5", "which_is": "surface O bonded to 2 Al, and to Ga of the species", "atoms_like_it_with_itself": 1, "bond_lengths_ang": {"Al": [1.8, 1.9], "species Ga": [1.85]}, "hydrogen_bonds": ["accepted from O, 2.14 Å from the H"], "height_over_the_clean_face's_outermost_heavy_atom_ang": 0.0, "binding_energy_eV": {"r²SCAN": 533.9, "HSE06": 533.83, "PBEsol": 534.04}, "shifts": [{"from": "the substrate's own line", "eV": {"r²SCAN": -0.34, "HSE06": -0.32, "PBEsol": -0.3}, "initial-state_part_in_r²SCAN_eV": -0.32, "final-state_part_in_r²SCAN_eV": -0.02}], "in_r²SCAN": {"bader_charge_without_and_with_the_hole_e": [-1.51, -0.88], "correction_for_the_hole's_images_already_included_eV": 2.27}}], "agreement_of_the_functionals": {"shifts_whose_sign_they_agree_on": 5, "shifts_whose_sign_they_disagree_on": 0, "their_mean_span": "0.06 eV, or 5% of the shifts' mean size"}, "clean_face's_top_atoms'_binding_energies_in_r²SCAN_eV": ["O bonded to H and 2 Al, 0.0 Å deep: 535.89", "O bonded to 4 Al, 2.2 Å deep: 534.48"], "structure": {"about": "In Å, with z along the outward normal. The atoms with lines are numbered, and the rest of the species and the slab's nearest atoms follow.", "cell_ang": [[12.576, 0.0, 0.0], [-6.288, 10.891, 0.0], [0.0, 0.0, 21.0]], "atoms": ["Ga1 0.00 0.00 0.00", "C2 0.05 -1.61 1.16", "C3 -1.33 2.11 1.60", "O4 1.48 0.29 -1.42", "O5 -1.02 -0.01 -1.54", "C 0.07 1.61 1.21", "H -1.29 2.89 2.37", "H -1.87 2.51 0.74", "H -1.94 1.29 2.00", "H 0.58 1.23 2.10", "H 0.69 2.46 0.87", "C 1.46 -1.96 1.66", "H 1.45 -2.76 2.41", "H 2.12 -2.31 0.86", "H 1.95 -1.10 2.11", "H -0.56 -1.35 2.03", "H -0.43 -2.47 0.69", "H 2.20 0.95 -1.34", "H -0.07 2.27 -0.73", "Al -2.55 0.38 -2.40", "Al 1.92 -1.18 -2.48", "Al 0.07 0.90 -2.81", "H 1.15 -2.61 -0.78", "H -1.35 -2.12 -1.54", "H 3.63 -1.43 -0.70", "H -2.25 2.55 -1.57", "H 0.04 -4.52 -0.71", "O -0.15 2.41 -1.67", "O -1.48 1.34 -3.73", "O 0.78 -2.30 -1.61", "O -3.00 1.93 -1.56", "H -3.30 -1.03 -0.72", "O 0.54 -0.69 -3.70", "H 2.68 3.31 -0.70", "O -2.29 -1.06 -3.70", "O 3.45 -1.65 -1.62", "H -1.80 4.87 -0.70", "O -3.70 -0.74 -1.55", "O 3.03 -0.21 -3.69", "O -2.09 -2.75 -1.55", "O 1.30 2.03 -3.70"]}, "run_times": ["the ground state of a slab in VASP, in PBEsol and then r²SCAN and then HSE06, with its answer to a field (168 atoms): 1,458 s on 16 vCPUs (Intel Xeon).", "a core hole of a slab in VASP, in PBEsol and then r²SCAN and then HSE06, 5 runs (168 atoms): 819 to 1,446 s each on 16 vCPUs (AMD EPYC, Intel Xeon)."]}